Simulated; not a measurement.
{"formula": "C2H7GdO8S", "space_group": "P-1", "property": "surface energy and band edges", "of": {"face": "(0 1 0)", "termination": "H (out of HO), with C (out of CH2O) at 1.07 Å, H2O (out of CH2O) at 1.26 Å, H at 1.43 Å, C at 1.81 Å, O (out of HO) at 2.21 Å and H at 2.34 Å beneath it as cut"}, "method": {"name": "r²SCAN+rVV10 on a slab, with HSE06 for the band edges that are marked so", "program": "dft", "known_error": "Magnets with a gap are untested, and on ten faces of other crystals ionisation energies were on average 0.8 eV too low in r²SCAN and 0.4 eV off in HSE06, and up to 1.7 and 1.1 too low."}, "notes": ["The slab was started in the crystal's magnetic order, and no other was tried at the face.", "The band edges are the crystal's own, and leave out the face's states in the gap.", "Layers, chains or molecules can stay where the learned potential left them, with forces under the limit, so the outer atoms' moves are unsure.", "The moments are sizes, for each element's outermost atoms, however deep those lie. Each is within a sphere whose radius is about 0.4 of its atom's shortest bond, so a change in that bond at the face changes the value by that alone.", "The cut isn't flat, but goes round some atoms.", "The slab's atoms weren't shaken in DFT, so any distortion that orders the orbitals at the face may have been missed. In our tests with a U on six faces whose ions have a choice of orbitals, shaking lowered two surface energies, by 12 and 23%.", "The slab is bare and stoichiometric. A learned potential (PET-OMat, with Tb for Gd) chose its cut and starting positions, from which r²SCAN+rVV10 relaxed it, with its middle held. A reconstruction may have been missed.", "The remaining notes are on the crystal's structure and ground state.", "The gap in r²SCAN+rVV10 is typically 20 to 30% too narrow, by our tests.", "r²SCAN+rVV10 can choose the wrong magnetic order, or give one to a crystal that really has none."], "caution": "The crystal's structure or ground state is in some doubt; see the notes after the results.", "structure": {"cell": {"a": 6.693, "b": 6.812, "c": 8.557, "alpha": 111.68, "beta": 89.84, "gamma": 107.18}, "sites": [["Gd", "2i", 0.1185, 0.3524, 0.1323], ["H", "2i", 0.0724, 0.9794, 0.7109], ["H", "2i", 0.1155, 0.2038, 0.4268], ["H", "2i", 0.1759, 0.6812, 0.5069], ["H", "2i", 0.4036, 0.6842, 0.4486], ["H", "2i", 0.485, 0.1864, 0.2804], ["H", "2i", 0.4139, 1.0285, 0.8381], ["H", "2i", 0.4531, 0.9486, 0.3354], ["C", "2i", 0.2614, 0.8852, 0.1147], ["C", "2i", 0.4574, 0.0085, 0.2336], ["O", "2i", 0.0032, 0.1811, 0.3411], ["O", "2i", 0.1624, 0.5278, 0.7368], ["O", "2i", 0.1722, 0.6804, 0.0809], ["O", "2i", 0.1811, 0.9801, 0.0401], ["O", "2i", 0.21, 0.2594, 0.8457], ["O", "2i", 0.2524, 0.6254, 0.4119], ["O", "2i", 0.3166, 0.2498, 0.5743], ["O", "2i", 0.4885, 0.4487, 0.1681], ["S", "2i", 0.3005, 0.3986, 0.7473]], "relaxed_in": "r²SCAN+rVV10", "starting_structure": "a measured one from the Crystallography Open Database", "slab": {"atoms": 114, "thickness_A": 18.0, "surface_cell": {"a": 6.69, "b": 8.56, "gamma": 90.2}}}, "values": {"surface_energy_J_per_m2": 0.29, "ionisation_energy_eV": 7.04, "electron_affinity_eV": 2.29, "ionisation_energy_hse06_eV": 7.91, "electron_affinity_hse06_eV": 1.14, "gap_at_face_eV": 4.56, "filled_surface_states_above_valence_top_eV": 0.19, "tensile_surface_stress_averaged_over_directions_N_per_m": 0.5, "outer_atoms_move_out_from_slab_middle_A": {"H": 0.16}, "moment_within_spheres_of_topmost_atoms_μB": {"Gd": 6.87}, "their_moment_within_spheres_in_the_crystal_μB": {"Gd": 6.89}}, "ground_state": {"method": "r²SCAN+rVV10", "program": "dft", "energy_above_hull_meV_per_atom": 31, "magnetic_order": "ferromagnetic", "kind_of_order_is_decided_in_this_method": false}, "notes_on_the_results": {"notes": ["The cut breaks 3.5 Gd–O (2.53 Å) bonds per nm², besides 3.5 H···O (1.78 Å) hydrogen bonds, for the two new faces together.", "The remaining notes are on the crystal's structure and ground state.", "The magnetic order is undecided, since the lowest states are too close to rank with confidence."]}, "run_times": {"this_property": ["The learned potential PET-OMat, first guess at the structure, which DFT may not use (38 atoms): 14 s on 4 vCPUs (AMD EPYC).", "The learned potential PET-OMat, screening and relaxations of candidate slabs, 4 runs: from 2.7 min (at most 96 atoms, 1 face) to 17 min (at most 200 atoms, 9 faces) on 16 vCPUs (AMD EPYC), summing to 30 min.", "r²SCAN+rVV10 relaxation in a fixed cell, 8 runs (spin-polarised, cell with vacuum): from 59 s (76 atoms, 6 k-points, 9 steps) to 2.8 min (76 atoms, 6 k-points, 20 steps) on 16 vCPUs (AMD EPYC), summing to 14 min.", "r²SCAN+rVV10 single point, 15 runs (spin-polarised): from 16 s (38 atoms, 36 k-points) to 65 s (114 atoms, 9 k-points, cell with vacuum) on 16 vCPUs, summing to 9.4 min.", "r²SCAN+rVV10 single point with band energies, 6 runs (spin-polarised): from 10 s (38 atoms, 3×3×3 k-mesh, bands at 1 k-point) to 2.8 min (114 atoms, 9 k-points, bands at 20 k-points, cell with vacuum) on 16 vCPUs (AMD EPYC), summing to 8.9 min.", "HSE06 single point with band energies (38 atoms, 18 k-points, bands at 4 k-points, spin-polarised): 62 s on 16 vCPUs (AMD EPYC).", "HSE06 single point, 4 runs (76 atoms, 4 k-points, spin-polarised, cell with vacuum): 1.8 to 2.2 min each on 16 vCPUs (AMD EPYC), summing to 8.2 min.", "Together these used 19 vCPU-hours.", "These runs were for 4 cuts of its faces together."]}}